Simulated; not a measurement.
{"title": "Selective deposition: RuO₄ [ruthenium tetroxide] on a layer of the inhibitor nPrCOOH [butanoic acid] on bare Cu(111)", "layer": {"each_molecule_binds_by": "nPrCOOH → C₄H₇O₂* + ½ H₂", "molecules_in_the_full_cell": 9, "molecules_per_nm2": 6.1, "note": "The layer is taken as given here, whether or not it would form and last at a process's temperature."}, "notation": "A star marks what is bound to the surface, and an inhibitor's group is written as its formula in square brackets.", "series": [{"series": "Selective deposition: RuO₄ [ruthenium tetroxide] on a layer of nPrCOOH [butanoic acid] on each surface", "what_changes": "the surface"}, {"series": "Selective deposition: each precursor on a layer of nPrCOOH [butanoic acid] on bare Cu(111)", "what_changes": "the precursor"}, {"series": "Selective deposition: RuO₄ [ruthenium tetroxide] on a layer of each inhibitor on bare Cu(111)", "what_changes": "the inhibitor"}], "method": {"slab": "The slab was cut from the bulk crystal, with 4 atomic layers. The lowest 2 are held at the bulk's places. Its pattern was then repeated in a wider cell. Learned potentials proposed the layer's packing. For this record DFT relaxed all but the 54 held atoms of the slab's 225 (Cu₁₀₈C₃₆H₆₃O₁₈), in a periodic cell of 13.08 by 13.08 Å at 120° (1.48 nm²) that is 27.5 Å high. Those atoms and that height are the full layer's.", "dft": "Plane-wave PAW DFT, with a cutoff of 540 eV (around which the plane waves fade out), a 2×2 mesh of k-points shifted from Γ by 0.5 and 0.5 of a step, Gaussian smearing of 0.2 eV and a dipole correction. Each gas is one molecule in a box, at the same cutoff. Structures were converged on r²SCAN+rVV10's own forces, to 0.05 eV/Å, or at worst 0.1, unless a doubt says otherwise, by our optimiser, in which a learned potential only chooses the next point. Each energy is then a single point with a search for lower electronic states, magnetic ones included. The values in optB88-vdW and rev-vdW-DF2 are such single points on r²SCAN+rVV10's structures, and not those methods' own minima or saddles.", "search": "The structures were proposed by the potential PET-MAD (PET-MAD-S 1.6, learned from r²SCAN without spin), with D3(BJ) added. For binding, the whole precursor was dropped on the layer from up to 24 starts, and the lowest were briefly annealed with the layer. A reaction's own start counts as bound too, unless the potential's way in to it has a hump that would hinder it. A lower start behind such a hump is noted, or listed as a reaction if it binds by over 1.8 eV. Each search's energies count from the lowest, in DFT, of a few forms of the layer alone, among them any lower one that it had itself made. These reactions were searched, unless a note says otherwise: the sort that is fastest on the clean face and up to two others, at the roomiest places that the layer leaves, and the likeliest of a few sorts of attack on the inhibitor. For each, the precursor was lowered into the layer from up to 24 starts, held with its bonds half made, and annealed. The lowest structures were climbed to saddles, or scanned along those bonds. Where the top was low, the precursor was also drawn back out by stages, to look for a higher point on its way in. DFT then converged the best path's top and its products, but didn't follow the path between them. A saddle has a negative curvature in DFT along the reacting bonds, and may have soft unstable motions besides. Where none was reached, the top is a structure that springs held, without the springs' energy, which can lie above or below the true saddle. Where the way in has a top too, the values are for the one whose free energy at 500 K is estimated to be higher, and each rate takes whichever is higher by its own method and temperature. A second learned potential also annealed some of the best structures, and its structure is used where DFT found that clearly lower. A lower pose or path, or another reaction altogether, may exist.", "warnings": "The optimiser's points go through the program's interface for dynamics, which can warn of a trajectory's energy whenever the search jumps to an unrelated structure. A real change of electronic state at a given structure shows against its single point, and is then listed as a doubt.", "states": "All of these are r²SCAN+rVV10's, unless a key names another method. An atom's number is its place in the cell, and a bonded neighbour is any atom within about 1.3 times the sum of the covalent radii, which at a saddle can be a mere contact. Energies count from the surface before the step, with any arriving gas far away. Atoms' moments are Hirshfeld's. The dipole is the whole cell's, and is positive where its positive end is on top. The room above a site is the mean distance to the inhibitors' nearest heavy atom from points 1.5, 3 and 4.5 Å above it, each counted up to 6 Å. Positions are those of the precursor and the atoms that hold it, with the vacuum along +z.", "rates": "Rates are by transition-state theory, from each named method's energies on r²SCAN+rVV10's structures, with a value for each temperature. The spread is the range of the methods' logarithms. rev-vdW-DF2 and optB88-vdW are close kin, so their agreement shows little. Gases are ideal, with their translation, rigid rotation, symmetry number and spin. Vibrations from the clean face are r²SCAN+rVV10's harmonic ones for the same sort of state without the inhibitor, so they leave out any entropy that crowding takes. Estimated vibrations come from a rule of ours, which turns a gas's rigid motions into soft vibrations and is fitted to calculated ones, so their prefactors are only typical ones. On 919 calculated states, most of them outside that fit, it misses the free energy's thermal part by 12% on average (about 13-fold in a rate at 280 °C), and by far more with bulky ligands, so it's shifted to match a like calculated state where there is one. Every site is taken to cover 0.2 nm², to match the calculated one, to ignore its neighbours and to trap each molecule that strikes it while it's empty. Desorption follows from that by detailed balance. “At once” marks a constant over kT/h, about 10¹³ s⁻¹, where this theory fails and no spread is given. A reaction's rate is how fast an unreacted site is converted for good, if that were its only reaction. A product can fall back until its by-product leaves, or until a further step uses it up, which is assumed to take a second. Only the time that a site spends unreacted is counted, unless a reaction's note says otherwise, so a rate can exceed that step's. The rate includes the wait for a molecule, so it can't exceed the collisions, and methods that all reach that limit may still differ on the barrier. Tunnelling, other conformers and a weakly bound molecule's free gliding are left out, so the spread isn't the whole error. These are single steps on an ideal face, and not rates of growth. An unbonded top on the way in has a loose molecule's estimate, plus 0.14 eV at 500 K, which is the mean excess of six such tops' own vibrations on oxides."}, "known_errors": ["This method's transition states missed our check against measurements: r²SCAN+rVV10 put 18 of 19, mostly of small molecules on silicon and metals, lower against the gas than experiments do, and was off by 0.38 eV on average (76% of their mean size, or 3.7 decades in a rate at 250 °C), and rev-vdW-DF2 by 0.30 eV (59%). A second check judged r²SCAN+rVV10's mean errors by pass marks that we fixed beforehand. Its measurements are mostly of small molecules, and its desorptions mostly of weakly bound ones, near 200 K. The 55 free-energy barriers to desorption from metals were 22% off, mostly too high, which passes, but is no better than guessing one value for all (rev-vdW-DF2 was 30% off, mostly too low, and misses). Without Au and Ag r²SCAN+rVV10's error is 32%, which would miss. The 31 on bare oxides and graphite were 18% off, which passes (rev-vdW-DF2 was 29% off, and misses). The 20 prefactors of desorption were 1.5 decades off, mostly too high, which only just passes, but is no better than guessing one value for all. The 16 free-energy barriers to a first reaction on metals were 26% off, mostly too low, which misses (rev-vdW-DF2 was 26% off, mostly too low, and misses). The 14 free-energy barriers to a layer's decomposition on metals were 51% off, mostly too high, which misses, and is no better than guessing one value for all (rev-vdW-DF2 was 50% off, and misses). The worst was four times too high, in a perfect layer that left its fragments no free site, and 3 more layers gave no value. The 10 chances that a precursor reacts at a collision were 4.2 decades off, too high in 8, which misses, and is no better than guessing one value for all (rev-vdW-DF2 was 4.0 decades off, too high in 8, and misses). About half of those references are our estimates from the dose that saturates a face, whereas the calculation is for its best site. The 12 chances that H₂ or CH₄ reacts at a collision with a metal were 1.6 decades off, too high in 12, which passes (rev-vdW-DF2 was 1.0 decades off, too high in 10, and passes). The 43 full layers' densities were 27% off, which misses. On metals the outcome was right for 42 of 43 molecules that react on heating, and 18 of 27 that leave whole, which misses. Another 5 of its slowest cases hadn't ended. No rate was checked for a precursor of Mo, Ru or Hf, on a native oxide, or for any precursor on a layer.", "The layer is one packing in a small periodic cell, on an ideal slab, and a missing molecule repeats in every cell. A real layer has a range of gaps, and boundaries and dirt, and can spread aside to make room. A co-reactant can also change it, as by hydrolysing a silane's remaining ligands. So these numbers don't say whether a real film grows. No barrier in a layer has been checked against a measurement.", "Forty cases on layers were searched again, from another seed and with twice the effort. In r²SCAN+rVV10, 76 bound states moved by 0.06 eV on average (5% of the binding), and three were lower by 0.2 to 0.9 eV. 126 reactions' tops moved by 0.15 eV (13% of their mean distance from the gas's level): 12 were lower by 0.2 to 1.3 eV, and 14 higher by 0.2 to 1.0. So the fastest rate at 250 °C moved over a hundredfold on 17 of 75 faces. Both searches share their potentials and their rules for sites, and can miss the same path.", "Outside the rates, energies are electronic ones, extrapolated to no smearing, with no zero-point, thermal or entropy terms and no spin–orbit coupling. They hold for this slab and coverage, and the slab's size wasn't varied for this case.", "These are calculated steps on ideal slabs, and no forecast of whether or where a film grows, even where the methods agree. A rule that we built on such steps called 22 of 50 published cases of selective deposition rightly (44%), where always saying “no selectivity” gets 25."], "on_the_full_layer": {"the_layer_alone": {"room_above_the_roomiest_site_Å": 2.1, "work_function_eV": 3.56, "dipole_e_Å": 1.13}, "binding": {"doubts": ["Some of these results are doubtful; see the notes after them."], "value": {"quantity": "adsorption energy of the whole precursor, which is negative where it binds", "eV": {"r²SCAN+rVV10": -0.77, "optB88-vdW": -0.71, "rev-vdW-DF2": -0.55}, "agreement": "The slab's 3 methods with dispersion agree on the sign, and span 0.22 eV, or 29% of r²SCAN+rVV10's value."}, "held_by": "the charge that it has traded with the surface, with no bond or hydrogen bond, going by distances", "shortest_distances_Å": {"its Ru to an inhibitor's H": 2.86}, "height_of_its_Ru_above_the_undisturbed_layer's_highest_heavy_atom_Å": 1.5, "bader_charge_of_the_bound_molecule_e": -0.46, "notes_on_the_results": {"doubts": ["The whole precursor binds more strongly once it has entered between the inhibitors, which is listed as a reaction.", "The bound precursor is partly or wholly an ion, with no bond to the face or the layer. Such ions repel, so this binding holds only for about one to a cell, and doesn't show that they would fill the sites. No hybrid checked that transfer of charge, which semilocal functionals tend to overstate."]}}, "reactions": [{"sort": "scission of its Ru–O bond", "equation": "RuO₄ → RuO₃* + O*", "outcome": "Its products didn't keep their bonds as DFT relaxed them."}, {"sort": "an attack at a C–H bond of the inhibitor's, whose carbon is bonded to C", "equation": "[C₄H₆O₂]H* + RuO₄ → [C₄H₆O₂]ORuO₂(OH)*", "outcome": "DFT converged a saddle. On the way in between the inhibitors, the potential found no hump that lay above both its own top of the reaction and a level 1.1 eV under the gas.", "doubts": ["Some of these results are doubtful; see the notes after them."], "values": [{"quantity": "energy of the saddle, from the layer and the gas apart", "eV": {"r²SCAN+rVV10": 0.6, "optB88-vdW": 0.6, "rev-vdW-DF2": 0.7}, "agreement": "The slab's 3 methods with dispersion agree on the sign, and span 0.10 eV, or 17% of r²SCAN+rVV10's value."}, {"quantity": "barrier, from the bound precursor to the saddle", "eV": {"r²SCAN+rVV10": 1.37, "optB88-vdW": 1.3, "rev-vdW-DF2": 1.25}, "agreement": "The slab's 3 methods with dispersion span 0.12 eV, or 9% of r²SCAN+rVV10's value."}, {"quantity": "reaction energy with all the products on the surface, from the layer and the gas apart", "eV": {"r²SCAN+rVV10": -1.52, "optB88-vdW": -1.32, "rev-vdW-DF2": -1.2}, "agreement": "The slab's 3 methods with dispersion agree on the sign, and span 0.32 eV, or 21% of r²SCAN+rVV10's value."}], "states": [{"state": "the reaction's top", "energy_eV": 0.6, "lengths_Å": {"H130–O227": 1.09, "C122–O228": 2.27, "C122–H130": 1.53}, "height_of_its_Ru_above_the_undisturbed_layer's_highest_heavy_atom_Å": 1.9, "bonded_neighbours_Å": {"C122": "H128 1.08, H129 1.09, C123 1.51", "H130": "O227 1.09", "O227": "H130 1.09, Ru226 1.81", "O228": "Ru226 1.74"}, "bader_charges_e": {"C122": -0.09, "H130": 0.45, "O227": -0.89, "O228": -0.68}, "moments_muB": {"cell": 0.3, "C122": -0.05, "H130": 0.0, "O227": 0.0, "O228": 0.04}, "work_function_eV": 5.06, "dipole_e_Å": -0.11}, {"state": "the products on the surface", "energy_eV": -1.52, "lengths_Å": {"H130–O227": 0.97, "C122–O228": 1.42, "C122–H130": 3.55}, "height_of_its_Ru_above_the_undisturbed_layer's_highest_heavy_atom_Å": 1.8, "bonded_neighbours_Å": {"C122": "H129 1.10, H128 1.10, O228 1.42, C123 1.52", "H130": "O227 0.97", "O227": "H130 0.97, Ru226 1.88", "O228": "C122 1.42, Ru226 1.88"}, "bader_charges_e": {"C122": 0.52, "H130": 0.55, "O227": -0.97, "O228": -0.98}, "work_function_eV": 4.88, "dipole_e_Å": 0.04}], "positions_Å": {"the reaction's top": "C122 5.22 12.34 17.90; C123 5.22 12.90 16.50; H128 4.23 12.25 18.31; H129 5.82 11.45 18.07; H130 6.30 13.31 18.37; Ru226 6.75 13.80 20.53; O227 7.15 13.88 18.77; O228 5.33 12.89 20.09; O229 7.89 12.86 21.36; O230 6.35 15.32 21.16"}, "notes_on_the_results": {"doubts": ["Its saddle wasn't followed down to the reactants and the products."]}}, {"sort": "the whole precursor's entry between the inhibitors, to bind there", "equation": "RuO₄ → RuO₄*, between the inhibitors"}], "rates": {"celsius": [150, 250, 350], "gas_pressure_Pa": 10, "log10_collisions_with_a_site_per_second": [4.3, 4.3, 4.2], "the_whole_molecule": {"vibrations": "estimated", "entropy_of_adsorption_J_per_mol_K_at_250_C_and_1_bar": -141, "desorption": {"log10_prefactor_per_second_at_250_C": 15.4, "arrhenius_activation_energy_eV_at_250_C": {"r²SCAN+rVV10": 0.66, "rev-vdW-DF2": 0.44, "optB88-vdW": 0.59}, "log10_rate_constant_per_second": {"r²SCAN+rVV10": [7.5, 9.0, 10.1], "rev-vdW-DF2": [10.2, 11.2, 11.8], "optB88-vdW": [8.3, 9.7, 10.6], "spread": [2.7, 2.2, 1.7]}}, "log10_share_of_sites_taken_if_it_did_not_react": {"r²SCAN+rVV10": [-3.2, -4.8, -5.8], "rev-vdW-DF2": [-5.9, -6.9, -7.6], "optB88-vdW": [-4.0, -5.4, -6.4], "spread": [2.7, 2.1, 1.8]}}, "reactions": [{"equation": "[C₄H₆O₂]H* + RuO₄ → [C₄H₆O₂]ORuO₂(OH)*, where the inhibitor's group is in square brackets", "vibrations": "estimated", "over_its_transition_state_from_the_bound_molecule": {"log10_prefactor_per_second_at_250_C": 11.6, "arrhenius_activation_energy_eV_at_250_C": {"r²SCAN+rVV10": 1.26, "rev-vdW-DF2": 1.14, "optB88-vdW": 1.19}, "log10_rate_constant_per_second": {"r²SCAN+rVV10": [-3.5, -0.6, 1.3], "rev-vdW-DF2": [-2.0, 0.6, 2.4], "optB88-vdW": [-2.7, 0.1, 1.9], "spread": [1.5, 1.2, 1.1]}}, "log10_reverse_rate_constant_per_second": {"r²SCAN+rVV10": [-12.0, -7.2, -3.9], "rev-vdW-DF2": [-9.2, -5.0, -2.0], "optB88-vdW": [-9.5, -5.2, -2.2], "spread": [2.8, 2.2, 1.9]}, "log10_chance_that_a_colliding_molecule_reacts_before_it_leaves": {"r²SCAN+rVV10": [-11.0, -9.7, -8.7], "rev-vdW-DF2": [-12.1, -10.6, -9.5], "optB88-vdW": [-10.9, -9.6, -8.7], "spread": [1.2, 1.0, 0.8]}, "log10_rate_per_site_per_second_if_it_were_the_only_reaction": {"r²SCAN+rVV10": [-6.7, -5.4, -4.5], "rev-vdW-DF2": [-7.8, -6.3, -5.3], "optB88-vdW": [-6.6, -5.4, -4.5], "spread": [1.2, 0.9, 0.8]}}, {"equation": "RuO₄ → RuO₄*, between the inhibitors"}]}}, "on_the_layer_with_one_molecule_missing": {"the_layer_alone": {"room_above_the_roomiest_site_Å": 2.4, "work_function_eV": 3.69, "dipole_e_Å": 1.02}, "binding": {"doubts": ["Some of these results are doubtful; see the notes after them."], "value": {"quantity": "adsorption energy of the whole precursor, which is negative where it binds", "eV": {"r²SCAN+rVV10": -1.01, "optB88-vdW": -0.85, "rev-vdW-DF2": -0.63}, "agreement": "The slab's 3 methods with dispersion agree on the sign, and span 0.38 eV, or 38% of r²SCAN+rVV10's value."}, "held_by": "the charge that it has traded with the surface, with no bond or hydrogen bond, going by distances", "shortest_distances_Å": {"its O to an inhibitor's H": 2.39}, "height_of_its_Ru_above_the_undisturbed_layer's_highest_heavy_atom_Å": -0.7, "bader_charge_of_the_bound_molecule_e": -0.59, "notes_on_the_results": {"doubts": ["The whole precursor binds more strongly once it has entered between the inhibitors, which is listed as a reaction.", "The bound precursor is partly or wholly an ion, with no bond to the face or the layer. Such ions repel, so this binding holds only for about one to a cell, and doesn't show that they would fill the sites. No hybrid checked that transfer of charge, which semilocal functionals tend to overstate."]}}, "reactions": [{"sort": "scission of its Ru–O bond", "equation": "RuO₄ → RuO₃* + O*"}, {"sort": "the whole precursor's entry between the inhibitors, to bind there", "equation": "RuO₄ → RuO₄*, between the inhibitors"}], "not_searched": ["No further reaction was searched, since in the learned potential the precursor reacts freely with the face itself."], "rates": {"celsius": [150, 250, 350], "gas_pressure_Pa": 10, "log10_collisions_with_a_site_per_second": [4.3, 4.3, 4.2], "the_whole_molecule": {"vibrations": "estimated", "entropy_of_adsorption_J_per_mol_K_at_250_C_and_1_bar": -141, "desorption": {"log10_prefactor_per_second_at_250_C": 15.4, "arrhenius_activation_energy_eV_at_250_C": {"r²SCAN+rVV10": 0.89, "rev-vdW-DF2": 0.52, "optB88-vdW": 0.74}, "log10_rate_constant_per_second": {"r²SCAN+rVV10": [4.7, 6.8, 8.2], "rev-vdW-DF2": [9.2, 10.4, 11.2], "optB88-vdW": [6.6, 8.3, 9.4], "spread": [4.5, 3.6, 3.0]}}, "log10_share_of_sites_taken_if_it_did_not_react": {"r²SCAN+rVV10": [-0.6, -2.5, -4.0], "rev-vdW-DF2": [-4.9, -6.1, -7.0], "optB88-vdW": [-2.3, -4.0, -5.2], "spread": [4.3, 3.6, 3.0]}}, "reactions": [{"equation": "RuO₄ → RuO₃* + O*"}, {"equation": "RuO₄ → RuO₄*, between the inhibitors"}]}}, "run_times": ["annealing of the layer with the learned potential PET-MAD and D3(BJ), 2 runs (212 to 225 atoms): 608 to 1,388 s each on 16 vCPUs (AMD EPYC, Intel Xeon).", "search for the precursor's poses on the layer with the learned potential PET-MAD and D3(BJ), 2 runs (217 to 230 atoms): 1,188 to 1,234 s each on 16 vCPUs (Intel Xeon).", "search for the precursor's reaction in the layer with the learned potential PET-MAD and D3(BJ), 3 runs (217 to 230 atoms): 2,313 to 8,800 s each on 16 vCPUs (AMD EPYC, Intel Xeon).", "r²SCAN+rVV10 relaxation of a molecule in the DFT code, with the learned potential PET-MAD choosing the steps (5 atoms): 27 s on 8 vCPUs (AMD EPYC).", "r²SCAN+rVV10 single point of a molecule in the DFT code, with a search for lower electronic states (5 atoms): 35 s on 8 vCPUs (AMD EPYC).", "r²SCAN+rVV10 relaxation, with the learned potential PET-MAD choosing the steps, 13 runs (212 to 230 atoms): 114 to 2,721 s each on 16 vCPUs (AMD EPYC, Intel Xeon).", "anneals by molecular dynamics, and relaxations with a learned potential, and not DFT, 5 runs (217 to 230 atoms): 163 to 189 s each on one shared H100.", "r²SCAN+rVV10 single point, with a search for lower electronic states, 12 runs (212 to 230 atoms): 1,480 to 9,258 s each on 16 vCPUs (AMD EPYC, Intel Xeon).", "r²SCAN+rVV10 held relaxation, with the learned potential PET-MAD choosing the steps, 2 runs (217 to 230 atoms): 484 to 784 s each on 16 vCPUs (AMD EPYC, Intel Xeon).", "r²SCAN+rVV10 held relaxation, with the learned potential PET-MAD choosing the steps (230 atoms): 765 s on 32 vCPUs (AMD EPYC).", "r²SCAN+rVV10 single point, with a search for lower electronic states, 5 runs (217 to 230 atoms): 631 to 1,487 s each on 32 vCPUs (AMD EPYC, Intel Xeon).", "r²SCAN+rVV10 relaxation, with the learned potential PET-MAD choosing the steps, 3 runs (217 to 230 atoms): 783 to 1,516 s each on 32 vCPUs (AMD EPYC).", "r²SCAN+rVV10 search for a saddle in the DFT code, with the learned potential PET-MAD choosing the steps, 4 runs (217 to 230 atoms): 562 to 2,865 s each on 16 vCPUs (AMD EPYC, Intel Xeon).", "rev-vdW-DF2 single point, with a search for lower electronic states, 3 runs (212 to 230 atoms): 1,246 to 3,962 s each on 16 vCPUs (AMD EPYC, Intel Xeon).", "optB88-vdW single point, with a search for lower electronic states, 3 runs (212 to 230 atoms): 895 to 3,848 s each on 16 vCPUs (AMD EPYC, Intel Xeon).", "rev-vdW-DF2 single point of a molecule in the DFT code, with a search for lower electronic states (5 atoms): 14 s on 8 vCPUs (AMD EPYC).", "optB88-vdW single point of a molecule in the DFT code, with a search for lower electronic states (5 atoms): 13 s on 8 vCPUs (AMD EPYC).", "rev-vdW-DF2 single point, with a search for lower electronic states, 9 runs (217 to 230 atoms): 705 to 1,643 s each on 32 vCPUs (AMD EPYC, Intel Xeon).", "optB88-vdW single point, with a search for lower electronic states, 9 runs (217 to 230 atoms): 620 to 2,580 s each on 32 vCPUs (AMD EPYC, Intel Xeon).", "r²SCAN+rVV10 search for a saddle in the DFT code, with the learned potential PET-MAD choosing the steps (217 atoms): 1,615 s on 32 vCPUs (AMD EPYC)."]}